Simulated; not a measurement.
{"formula": "La6ScMg5", "space_group": "Cmmm", "property": "Bader charges", "method": {"name": "r²SCAN, with Bader's analysis of the density", "program": "our DFT code", "known_error": "In our tests on over 100 crystals, our DFT code's and VASP's mean charges of an element differed by 0.01 e in the median, and by about 0.3 e at most, in perchlorates, where our DFT code's match a calculation with all the electrons."}, "notes": ["Sites are numbered by element in the order of the structure's list, and are given only where an element's atoms differ by 0.05 e or more.", "A Bader charge is not an oxidation state: in a salt it's usually smaller, and in an alloy it also counts how the atoms share the space.", "Our own script averages the atoms' charges, and gives any maximum of the density on a bond between two like atoms of a non-metal or metalloid to those atoms.", "Electrons between the atoms, as in an electride, count as an atom's unless the density has a maximum there."], "structure": {"cell": {"a": 5.631, "b": 16.918, "c": 7.933}, "sites": [["La", "4k", 0, 0, 0.2558], ["La", "8n", 0, 0.3332, 0.249], ["Sc", "2b", 0.5, 0, 0], ["Mg", "2c", 0.5, 0, 0.5], ["Mg", "4i", 0, 0.1619, 0], ["Mg", "4j", 0, 0.1678, 0.5]], "relaxed_in": "r²SCAN", "starting_structure": "a calculated one from the Alexandria database"}, "values": {"mean_charges_e": {"La": 0.58, "Sc": -0.85, "Mg": -0.53}, "charges_of_unlike_sites_e": {"La1": 0.54, "La2": 0.61, "Mg1": -0.45, "Mg2": -0.48, "Mg3": -0.62}, "mean_basin_volumes_Å3": {"La": 32.9, "Sc": 36.4, "Mg": 28.8}}, "ground_state": {"method": "r²SCAN", "program": "our DFT code", "energy_above_hull_meV_per_atom": 28, "magnetic_order": "none"}, "run_times": {"this_property": ["Our DFT code, r²SCAN single point with Bader charges (12 atoms, 300 k-points): 23 s on 16 vCPUs (AMD EPYC)."]}}